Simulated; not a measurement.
{"formula": "In3SnBr5", "space_group": "P2_12_12_1", "property": "spin–orbit splittings at the band edges", "method": {"name": "r²SCAN with spin–orbit coupling", "program": "dft", "known_error": "In our tests on 11 semiconductors with no atom heavier than tellurium, r²SCAN's split-off energies were typically 5% under the measured ones (in Carrier and Wei, arXiv:cond-mat/0403409), while its gaps are usually too narrow, and its spin splittings have had only one test against measurement (Sakano et al., arXiv:1205.3005)."}, "notes": ["The bands, and so the gap, were made self-consistent with spin–orbit coupling, with no atom moved.", "Coordinates of k are in the reciprocal axes of the conventional cell.", "The remaining notes are on the crystal's structure and ground state.", "The gap of a halide in r²SCAN+rVV10 is typically 25 to 35% too narrow, by our tests."], "values": {"r²SCAN_gap_without_the_coupling_eV": 2.33, "r²SCAN_gap_with_the_coupling_eV": 2.24, "valence_top_at": "near k = (0, 0, 0.17)", "conduction_bottom_at": "near k = (0.36, 0.32, 0)", "valence_spin_splitting_meV": 23, "valence_spin_splitting_coefficient_α_eV_Å": 0.2, "conduction_spin_splitting_meV": 72}, "structure": {"cell": {"a": 8.304, "b": 8.991, "c": 15.176}, "sites": [["In", "4a", 0.0531, 0.1057, 0.2121], ["In", "4a", 0.0888, 0.1827, 0.5238], ["In", "4a", 0.2145, 0.6994, 0.4456], ["Sn", "4a", 0.0638, 0.5478, 0.7], ["Br", "4a", 0.0825, 0.8346, 0.6299], ["Br", "4a", 0.101, 0.005, 0.9801], ["Br", "4a", 0.1073, 0.4703, 0.1027], ["Br", "4a", 0.2315, 0.1774, 0.7311], ["Br", "4a", 0.2474, 0.3362, 0.3427]], "relaxed_in": "r²SCAN+rVV10", "starting_structure": "a calculated one from the Materials Cloud three-dimensional crystals database, as copied in the data set Massive Atomic Diversity"}, "ground_state": {"method": "r²SCAN+rVV10", "program": "dft", "energy_above_hull_meV_per_atom": 15, "magnetic_order": "none"}, "notes_on_the_results": {"notes": ["Without the coupling, neither edge is a threefold level that lies clear of the other bands, so no split-off energy is given.", "Spins at the valence edge: the band's two branches lie 23 meV apart. The edge lies 0.069 Å⁻¹ from Γ, where time reversal makes them meet, and 9.3 meV higher than the band there. Near Γ they part by 2αk, with a linear coefficient α of 0.20 eV Å along [0 0 1] and 0.08 across it. The spins point towards the point or away from it, in a radial pattern, one way where k lies along [1 0 0] and the other way where it lies across that. Their component along any one axis makes up at most 80% of their squared length, with each direction of k weighted by its splitting squared. Rashba's pattern makes up 0% of the spins' squared length, with the same weights.", "Spins at the conduction edge: the band's two branches lie 72 meV apart. The edge lies 0.161 Å⁻¹ from the zone-boundary point k = (0.5, 0.5, 0), where time reversal makes them meet, and 127 meV lower than the band there. That is more than the splitting, so the edge has been moved by something else, and no linear coefficient describes it."]}, "run_times": {"this_property": ["r²SCAN single point (36 atoms, 8 k-points): 20 s on 4 vCPUs (AMD EPYC).", "r²SCAN single point (36 atoms, 36 k-points): 24 s on 16 vCPUs (AMD EPYC).", "r²SCAN single point with band energies, 3 runs (36 atoms, 8 k-points): from 26 s (bands at 17 k-points) to 45 s (bands at 29 k-points) on 16 vCPUs (AMD EPYC), summing to 1.7 min.", "r²SCAN+SOC single point with band energies (36 atoms, 8 k-points, with a search for the band edges over many further k-points): 7.5 min on 16 vCPUs (AMD EPYC).", "Together these used 2.6 vCPU-hours."]}}